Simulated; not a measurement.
{"formula": "Ca2Cu(PO4)2", "space_group": "P-1", "property": "orbital make-up of the electronic states", "method": {"name": "r²SCAN+U (U = 3 eV on Cu), with Löwdin's projections of the states", "program": "our DFT code", "known_error": "In our tests on eleven compounds of Cr to Ni, VASP's U, which acts on other orbitals than our DFT code's, gave the d states 1 to 9 points more of the valence edge, in one made the lowest empty state another band's, and moved the d states' centre up by up to 0.4 eV and the anion's p down by up to 0.6 in the five where those were compared, while another choice of orbitals often changes a share by 10 to 60% of itself."}, "notes": ["Our DFT code projects the states on free atoms' orbitals, made orthogonal by Löwdin's method, and our own script averages over energy, so counts and shares are approximate.", "A shell's centre is the mean energy of the middle 80% of its filled states, over all its element's atoms, and its marks are the means around their 10% and 90% points. Its count includes its share of the bonds, so a formally empty shell has one too.", "What a shell has below the lowest energy that is counted, as in the 2s bands of N, O and F, is left out, so its count can be short.", "Energies are from the valence-band top, and states are counted down to −12 eV. A shell may have gaps between its marks, so its centre is a mean and needn't be a level. Weight in a distant band can pull a mark far out, and the centre too.", "The U lowers the filled states of the shell that it acts on and raises the empty ones, so these figures depend on its size.", "The shares of the highest filled and the lowest empty state are means over any states that are degenerate with them. Those within 0.3 eV can differ, since a flatter band nearby can outweigh that state.", "The rest of the states lies in shells that aren't named, such as most elements' outer s, or in no orbital, as between the atoms. Most metals' empty p shells aren't projected on, so their neighbours' counts and shares take in part of that weight.", "The empty d shell of Ca is projected on for the shares, and not for the counts.", "The d shell of Ca is wide enough to take in part of the neighbours' states, so its weight in the filled states can be too high.", "The remaining notes are on the crystal's structure and ground state.", "In our tests on ten oxides and oxychlorides of divalent Cu, the gap in r²SCAN with a U missed measured ones by 0.4 eV on average, and was from 1.0 too narrow to 0.4 too wide.", "r²SCAN+U can choose the wrong magnetic order, or give one to a crystal that really has none."], "caution": "The crystal's structure or ground state is in some doubt; see the notes after the results.", "structure": {"cell": {"a": 4.739, "b": 5.736, "c": 6.645, "alpha": 78.12, "beta": 87.47, "gamma": 72.16}, "sites": [["Ca", "2i", 0.3043, 0.3136, 0.3274], ["Cu", "1a", 0, 0, 0], ["P", "2i", 0.3767, 0.2829, 0.7956], ["O", "2i", 0.229, 0.5438, 0.6625], ["O", "2i", 0.2206, 0.2343, 1.0023], ["O", "2i", 0.3046, 0.7199, 0.157], ["O", "2i", 0.3717, 0.0866, 0.6717]], "relaxed_in": "r²SCAN+U (U = 3 eV on Cu)", "starting_structure": "a calculated one from the Open Quantum Materials Database"}, "values": {"filled_shells": {"Cu 3d": {"electrons_per_atom": 9.2, "centre_eV": -3.18, "lower_mark_eV": -5.5, "upper_mark_eV": -1.5}, "P 3p": {"electrons_per_atom": 1.0, "centre_eV": -5.04, "lower_mark_eV": -6.0, "upper_mark_eV": -2.9}, "O 2p": {"electrons_per_atom": 5.1, "centre_eV": -2.81, "lower_mark_eV": -6.1, "upper_mark_eV": -0.7}}, "shares_within_0.3_eV_of_the_valence_band_top_percent": {"O 2p": 78, "Cu 3d": 17, "Ca 3d": 1, "the rest": 3}, "shares_within_0.3_eV_of_the_conduction_band_bottom_percent": {"Cu 3d": 67, "O 2p": 25, "P 3p": 1, "Ca 3d": 1, "the rest": 6}, "shares_of_the_highest_filled_state_percent": {"O 2p": 80, "Cu 3d": 16, "Ca 3d": 1, "the rest": 3}, "shares_of_the_lowest_empty_state_percent": {"Cu 3d": 68, "O 2p": 23, "P 3p": 2, "Ca 3d": 1, "the rest": 6}, "other_spins_edge_below_the_valence_band_top_eV": 0.4, "other_spins_edge_above_the_conduction_band_bottom_eV": 2.69, "top_and_bottom_have_opposite_spins": true}, "ground_state": {"method": "r²SCAN+U", "program": "our DFT code", "energy_above_hull_meV_per_atom": 0, "magnetic_order": "ferromagnetic", "kind_of_order_is_decided_in_this_method": false}, "notes_on_the_results": {"notes": ["The remaining notes are on the crystal's structure and ground state.", "The magnetic order is undecided, since the lowest states are too close to rank with confidence.", "The electrons with a U may settle in several states, and this is the lowest that a search found in this cell."]}, "run_times": {"this_property": ["Our DFT code, r²SCAN+U single point with density of states, 2 runs (13 atoms, 120 k-points, 1,188-point k-mesh for the density of states, spin-polarised): 55 to 63 s each on 16 vCPUs (AMD EPYC).", "Of these, the runs added for the analysis of the shells (methods run: r²SCAN+U) used 17 vCPU-minutes.", "Of these, the runs added for the analysis of the band edges (methods run: r²SCAN+U) used 15 vCPU-minutes.", "A calculation may also rest on runs that weren't added for it."]}}